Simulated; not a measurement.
{"formula": "Na4Ni7(PO4)6", "space_group": "Cm", "property": "magnetic ground state among collinear orders", "method": {"name": "r²SCAN+U (U = 2.4 eV on Ni)", "program": "dft", "known_error": "On oxides and halides with a U in our tests, it told rightly whether a magnet has a net moment or is an antiferromagnet in 158 of 184, missed measured ordered moments by 0.3 μB on average, and gave an order to 10 of 11 that really have none. Its competing phases and elements may have used any of our builds. Put on one zero, their energies agreed within 0.13 meV per atom in nine of ten, but about one magnetic run in fifty ended in another state."}, "notes": ["The moments are spins alone, and a site's is that within a sphere whose radius is about 0.4 of its atom's shortest bond.", "A label such as Ni1 counts that element's sites, in the structure's order.", "In our tests on oxides of divalent Mn or Ni, the gap in r²SCAN with a U was mostly too narrow, by up to 1.8 eV."], "caution": "Some of these results are doubtful; see the notes after them.", "structure": {"cell": {"a": 10.624, "b": 13.968, "c": 6.443, "beta": 104.84}, "sites": [["Na", "2a", 0, 0, 0], ["Na", "2a", 0.3472, 0, 0.0617], ["Na", "4b", 0.1604, 0.3747, -0.0024], ["Ni", "2a", 0.2733, 0, 0.5393], ["Ni", "4b", 0.1034, 0.188, 0.7202], ["Ni", "4b", 0.2728, 0.3752, 0.5374], ["Ni", "4b", 0.4435, 0.194, 0.357], ["P", "2a", 0.5821, 0, 0.5739], ["P", "2a", 0.9605, 0, 0.4966], ["P", "4b", 0.1799, 0.1887, 0.2587], ["P", "4b", 0.3663, 0.1922, 0.8217], ["O", "2a", 0.0698, 0, 0.3873], ["O", "2a", 0.4744, 0, 0.6875], ["O", "2a", 0.7186, 0, 0.7384], ["O", "2a", 0.8211, 0, 0.3436], ["O", "4b", 0.0815, 0.41, 0.4312], ["O", "4b", 0.0851, 0.2029, 0.4005], ["O", "4b", 0.1048, 0.1696, 0.0294], ["O", "4b", 0.2691, 0.1072, 0.7514], ["O", "4b", 0.2695, 0.2804, 0.2884], ["O", "4b", 0.2732, 0.2813, 0.79], ["O", "4b", 0.2813, 0.1063, 0.3286], ["O", "4b", 0.4438, 0.1698, 0.0492], ["O", "4b", 0.4631, 0.2065, 0.6823], ["O", "4b", 0.463, 0.4116, 0.6464]], "relaxed_in": "r²SCAN+U (U = 2.4 eV on Ni)", "starting_structure": "a measured one from the Crystallography Open Database"}, "values": {"magnetic_order": "antiferromagnetic", "kind_of_order_is_decided_in_this_method": true, "net_moment_μB_per_formula_unit": 0.0, "site_moments_μB": {"Ni1": [1.72, -1.72], "Ni2": [1.71, -1.71], "Ni3": [1.71, -1.71], "Ni4": [1.72, -1.72], "O3": [0.06, -0.06], "O4": [0.06, -0.06], "O5": [0.06, -0.06], "O6": [0.05, -0.05], "O9": [0.06, -0.06], "O10": [0.06, -0.06], "O13": [0.05, -0.05], "O14": [0.06, -0.06]}, "list_of_orders": [{"order": "the ground state's order (spins opposed in none of the Ni2–Ni4 pairs at 3.01 Å, none of the Ni3–Ni4 pairs at 3.48 Å, all of the Ni1–Ni2 pairs at 3.55 Å and all of the Ni2–Ni4 pairs at 4.72 Å)", "energy_meV_per_magnetic_atom": -2.9}, {"order": "spins opposed in none of the Ni2–Ni4 pairs at 3.01 Å, none of the Ni3–Ni4 pairs at 3.48 Å, all of the Ni1–Ni2 pairs at 3.55 Å and none of the Ni2–Ni4 pairs at 4.72 Å", "energy_meV_per_magnetic_atom": -1.4}, {"order": "spins opposed in none of the Ni2–Ni4 pairs at 3.01 Å, half of the Ni3–Ni4 pairs at 3.48 Å, half of the Ni1–Ni2 pairs at 3.55 Å and all of the Ni2–Ni4 pairs at 4.72 Å", "energy_meV_per_magnetic_atom": -1.4}, {"order": "spins opposed in all of the Ni2–Ni4 pairs at 3.01 Å, all of the Ni3–Ni4 pairs at 3.48 Å, all of the Ni1–Ni2 pairs at 3.55 Å and all of the Ni2–Ni4 pairs at 4.72 Å", "energy_meV_per_magnetic_atom": -1.0}, {"order": "parallel spins", "energy_meV_per_magnetic_atom": 0}]}, "ground_state": {"method": "r²SCAN+U", "program": "dft", "energy_above_hull_meV_per_atom": 2}, "notes_on_the_results": {"notes": ["By their coarse meshes of k-points, the list's energies can be several meV off.", "Spins are parallel out to 3.53 Å, and opposed in all of the Ni1–Ni2 pairs at 3.55 Å and in all of the Ni1–Ni4 pairs at 3.62 Å.", "This is the lowest state found from 51 collinear starts. The list's distances and energies, per Ni, are from rougher runs with fewer k-points, on the structure relaxed from parallel spins. With the full k-points, and relaxed only where that promised a gain, this state lies 2.9 meV per Ni below parallel spins. Relaxing this order promised next to no gain, so its structure is the one to which the parallel start relaxed. The list leaves out further states, from −1.3 up."]}}